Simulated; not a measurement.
{"formula": "ZrRh4Zn3", "space_group": "R-3m", "property": "relaxed structure and formation energy", "method": {"name": "r²SCAN", "program": "our DFT code", "known_error": "On alloys and other crystals with few anions or none in our tests, it missed measured formation enthalpies by 0.05 eV per atom and volumes by 1.5% on average. Its competing phases and elements may have used any of our builds. Put on one zero, their energies agreed within 0.13 meV per atom in nine of ten, but about one magnetic run in fifty ended in another state."}, "notes": ["A learned potential took the relaxation's first steps, and DFT finished it. No distortion of lower symmetry was looked for, except any that an order of spins or orbitals brings, so the crystal may be unstable against one.", "The hull is built from a list of measured and predicted phases of these elements, in the same method. Most of those were relaxed by a learned potential and then loosely by DFT, which in a few left the potential's cell as it was.", "In our tests the cohesive energies of 22 transition metals missed by 0.4 eV per atom on average, and a compound carries its elements' errors in proportion.", "The states at the Fermi level are averaged over about 0.1 eV.", "A label such as Rh1 counts that element's sites, in the structure's order.", "The formation energy is relative to ω-Zr (lower in r²SCAN than its usual form), fcc Rh and hcp Zn."], "caution": "Some of these results are doubtful; see the notes after them.", "values": {"formation_energy_eV_per_atom": -0.66, "energy_above_hull_meV_per_atom": 20, "cohesive_energy_eV_per_atom": 4.64, "band_gap_eV": 0.0, "states_at_fermi_level_per_eV_per_atom": 0.43, "unenhanced_sommerfeld_coefficient_mJ_per_K2_per_mol_of_atoms": 1.0, "density_g_per_cm3": 10.13, "volume_Å3_per_atom": 14.32, "magnetic_order": "none", "dimensions_of_bonding": 3, "is_polar": false, "nearest_neighbours_Å": {"Rh–Zn": 2.57, "Zr–Rh": 2.68}, "neighbours": {"Zr": "8 Rh at 2.68 Å and 6 Zn at 3.07 Å", "Rh1": "7 Zn (1 at 2.58, 3 at 2.64 and 3 at 2.66 Å), 1 Zr at 2.68 Å and 6 Rh (3 at 3.01 and 3 at 3.05 Å)", "Rh2": "5 Zn (1 at 2.57, 3 at 2.64 and 1 at 2.72 Å), 3 Zr at 2.68 Å and 3 Rh at 3.05 Å", "Zn1": "8 Rh (2 at 2.57 and 6 at 2.64 Å) and 6 Zn at 3.05 Å", "Zn2": "8 Rh at 2.58 to 2.72 Å, 3 Zn at 3.05 Å and 3 Zr at 3.07 Å"}, "lowest_mixture_of_other_formulas": [{"formula": "ZrRh6Zn5", "space_group": "Cmmm", "share_of_atoms": 0.75, "formation_energy_eV_per_atom": -0.6, "structure_is_from": "Alexandria"}, {"formula": "ZrRh2Zn", "space_group": "Fm-3m", "share_of_atoms": 0.25, "formation_energy_eV_per_atom": -0.848, "structure_is_from": "the Materials Project"}], "energy_above_that_mixture_meV_per_atom": 2}, "structure": {"cell": {"a": 4.337, "c": 21.101}, "sites": [["Zr", "3a", 0, 0, 0], ["Rh", "6c", 0, 0, 0.1271], ["Rh", "6c", 0, 0, 0.3783], ["Zn", "3b", 0, 0, 0.5], ["Zn", "6c", 0, 0, 0.2492]], "relaxed_in": "r²SCAN", "before_relaxation": {"source": "a calculated one from the Alexandria database", "space_group": "R-3m", "cell": {"a": 4.386, "c": 21.334}, "sites": [["Zr", "3a", 0, 0, 0], ["Rh", "6c", 0, 0, 0.1271], ["Rh", "6c", 0, 0, 0.378], ["Zn", "3b", 0, 0, 0.5], ["Zn", "6c", 0, 0, 0.2495]]}}, "repeats": [{"of": "relaxation and ground state", "report": ["VASP relaxed ZrRh₄Zn₃ again in r²SCAN, from our DFT code's structure but with its own starting spins, with VASP's own PAW files and energies of the elements. Our DFT code's values are in brackets.", "It has space group R-3m, with a = 4.340 Å (4.337 Å), c = 21.103 Å (21.101 Å), and no atom shifted by more than 0.002 Å within the cell.", "Formation energy: −0.657 eV per atom (−0.660).", "Volume: 14.34 Å³ per atom (14.32).", "Gap: 0.00 eV (0.00)."], "run_times": {"this_calculation": ["The learned potential PET-OMat, finite-difference Hessian to precondition DFT's relaxation (8 atoms): 15 s on 4 vCPUs (AMD EPYC)."]}}], "notes_on_the_results": {"notes": ["The crystal lies 20 meV per atom above another structure of this formula, one from OQMD in space group P4/mmm. That structure has a formation energy of −0.680 eV per atom and 14.3 Å³ per atom, and is listed with 8 atoms in its primitive cell. On its own mesh of k-points, that structure's gap is zero in r²SCAN.", "No lower state came from starting with parallel spins."]}, "run_times": {"relaxation_and_ground_state": ["The learned potential PET-MAD, first guess at the structure, which DFT may not use (8 atoms): 12 s on 4 vCPUs (AMD EPYC).", "Our DFT code, r²SCAN single point, 5 runs (8 atoms): from 8 s (256 k-points, light settings) to 15 s (864 k-points) on 4 vCPUs (AMD EPYC), summing to 55 s.", "Our DFT code, r²SCAN relaxation, 2 runs (8 atoms, 4 steps): 7 s (392 k-points) and 8 s (864 k-points) on 16 vCPUs (AMD EPYC).", "Our DFT code, r²SCAN single point with band energies (8 atoms, 500 k-points, bands at 213 k-points): 9 s on 16 vCPUs (AMD EPYC).", "Together these used 11 vCPU-minutes."]}}